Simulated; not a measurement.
{"formula": "Ba2CeInS5", "space_group": "Cmc2_1", "property": "magnetic ordering temperature, exchange couplings and magnons", "method": {"name": "r²SCAN+rVV10 fit to collinear orders' energies, with a classical Monte Carlo", "program": "The DFT code and UppASD 6.0.2", "known_error": "Our tests had too few crystals with such spins to give its error."}, "notes": ["These values belong to the calculated collinear order, which may well not be the real one, and another order would have others.", "The Curie–Weiss temperature is much rougher than an ordering temperature, and can have the wrong sign where couplings compete.", "With the same couplings, quantum spins S would have mean-field and Curie–Weiss temperatures (S + 1)/S times as large as these classical ones.", "The remaining notes are on the crystal's structure and ground state.", "r²SCAN leaves the 4f electron of trivalent Ce at the Fermi level, which can make an insulator a metal. A partly filled 4f shell has several states in r²SCAN, and a calculation can end in one that is up to 0.1 eV per atom above the lowest.", "Beside the open 4f shell of trivalent Ce, Eu or Yb, the gap in r²SCAN+rVV10 usually opens at the 4f levels, and was 4 to 8 times too narrow in our tests on five oxides.", "r²SCAN+rVV10 can choose the wrong magnetic order, or give one to a crystal that really has none."], "caution": "Some of these results are doubtful; see the notes after them.", "structure": {"cell": {"a": 4.213, "b": 18.107, "c": 12.894}, "sites": [["Ba", "4a", 0, 0.1128, 0], ["Ba", "4a", 0, 0.1319, 0.3695], ["Ce", "4a", 0, 0.2113, 0.6659], ["In", "4a", 0, 0.4549, 0.2417], ["S", "4a", 0, 0.0467, 0.6355], ["S", "4a", 0, 0.2888, 0.0213], ["S", "4a", 0, 0.3194, 0.3141], ["S", "4a", 0, 0.3627, 0.6823], ["S", "4a", 0, 0.4934, 0.9138]], "relaxed_in": "r²SCAN+rVV10", "starting_structure": "a calculated one from the Alexandria database"}, "values": {"neel_temperature_K": null}, "ground_state": {"method": "r²SCAN+rVV10", "program": "dft", "energy_above_hull_meV_per_atom": 7, "magnetic_order": "antiferromagnetic", "kind_of_order_is_decided_in_this_method": false}, "notes_on_the_results": {"notes": ["Those differ slightly, which adds to the error of any difference between the runs, and can by itself fail a check.", "The fit is too poor for any of the figures below to be given as a value. Such a misfit comes from couplings of more than two spins, from orbitals that are filled differently in different orders, or from longer couplings than could be fitted.", "The couplings are from the energies of collinear orders, with the relaxed crystal held. 10 runs were made, in cells of up to 36 atoms, of which 1 is left out, for moments that changed their sizes or directions. The k-meshes have 24 to 81 points.", "They are fitted to E = −Σ J e·e over pairs of unit vectors, so a positive J favours parallel spins. There are 3 couplings, out to 9.3 Å, which take in those of longer bonds. Of the couplings, 2 are too small to tell from none, and taken as none. The fit has no separate term for one bond within that reach, at 8.43 Å, so its coupling is either missing or taken in by others. The model lacks a coupling between spins two steps apart along a row of neighbours, at 8.4 Å, which no order in a merely doubled cell can show. The fit misses the energies by 14 meV per spin, where those energies span 51 meV per spin. The spins are Ce 1.0 μB, by the orders' net moments. Spin–orbit coupling is left out, and the functional describes the f moments of Ce badly, so what follows may be far from the truth.", "The chief couplings in meV, each with the first atom's number of such neighbours and how their spins lie: Ce–Ce +4.90 (4 at 9.30 Å, half opposed).", "All of one atom's couplings add up to: Ce 0.00 meV. In such a sum each counts as positive where it favours this order. In the model, parallel spins lie 9.8 meV per spin below this order, with the structure held.", "Cooled in UppASD, the model ends in a spiral or canted state, 9.8 meV per spin below this order. In that state the Ce–Ce pairs at 9.30 Å that are opposed in this order have a mean cosine of +1.00. The gain is under twice what the fit misses its own energies by, so it doesn't show which state is really lower.", "In a classical Monte Carlo (UppASD) the cooled state orders at 33 K, against 76 K in mean field. That state isn't the collinear order that was calculated. In one direction its order has next to no stiffness, since its layers or chains are hardly coupled or since couplings cancel, and a lone layer or chain of such spins never quite orders. So the Monte Carlo's figure is only an estimate: the temperature at which the order spreads across the finite sample that was simulated, or across one of its layers. Whether and where the real crystal orders would depend on its anisotropy and on quantum fluctuations, which are left out. The Curie–Weiss temperature is +76 K for these classical spins.", "The remaining notes are on the crystal's structure and ground state.", "Started from a learned potential's guess instead, DFT relaxes the crystal into another form, with space group Cmc2_1 and 27.24 Å³ per atom, which is 3 meV per atom lower.", "The magnetic order is undecided, since the lowest states are too close to rank with confidence."]}, "run_times": {"this_property": ["r²SCAN+rVV10 single point, 3 runs (36 atoms, 24 k-points, spin-polarised): 54 s to 1.9 min each on 16 vCPUs (Intel Xeon), summing to 4.7 min.", "r²SCAN+rVV10 single point, 7 runs (spin-polarised): from 3.1 min (36 atoms, 24 k-points) to 23 min (36 atoms, 40 k-points) on 16 vCPUs (Intel Xeon), summing to 66 min.", "UppASD, classical Heisenberg Monte Carlo temperature scan with the model's ground state (4 spins and 8 couplings per cell, supercells of some thousands of spins): 51 s on 16 vCPUs (AMD EPYC).", "Together these used 19 vCPU-hours."]}}